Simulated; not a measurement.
{"film": "amorphous In₂O₃", "defect": "an oxygen vacancy", "method": "Plane-wave PAW DFT in VASP 6.6.1, with the potentials In_d, Ga_d_GW, Zn, O and H, at 450 eV, in a periodic amorphous cell of about 72 metal atoms, made self-consistent at the one k-point (¼, ¼, ¼). Each run begins with a rough one in PBEsol, which in a charged cell gives a BRMIX warning, as it starts from neutral atoms. Every run is a single point at a structure that r²SCAN relaxed in our DFT code, in a cell that a learned potential had quenched. A defect's structure is a minimum from a search about one site. It needn't be the lowest there, nor its charge the stable one. The cell has one defect for about 100 O, and a uniform background cancels any charge. Its O are matched to the perfect film's by the least movement, which also names any vacant site, and a distance from the defect is from the nearest of that site and its H. The O K edge is the absorption of X-rays by one O's 1s electron, in the dipole approximation, as the mean of three polarisations. The cell is made self-consistent, without spin, with a whole 1s electron or half of one taken from that O and from the cell, in the meta-GGA r²SCAN or LAK. With that density held, the empty levels are found at four special k-points. A line's energy is its level, plus the cost in total energy of the whole hole in the same functional, plus one constant for each method, which puts crystalline ZnO's highest peak at 537.6 eV, the median of seven published spectra, which span 1.1 eV. Lines are Gaussians, 1 eV wide at half height, and there are no vibrations or excitations of a second electron. Everything is for 528 to 548 eV. The edge is where the cross-section first reaches 0.25 Mb, the mean energy is weighted by it, and a peak is a maximum that stands out by 3% of the highest. An initial-state shift is the depth of r²SCAN's 1s level with no hole, less the mean in the perfect cell. For that, the levels of the half of the atoms that lie furthest from the defect are aligned with the perfect cell's. The O is the hydroxyl's, or at a vacancy the one within 4 Å whose level the vacancy changes most, up or down. It's compared with the O at the same site of the perfect film. A film's spectrum would be the mean over all its O. In, Ga and Zn count as bonded to O within 2.65, 2.35 and 2.5 Å, and to H within 2.45, 2.2 and 2.25, and H to O within 1.3.", "film's_making": "The film is modelled by 7 cubic, periodic and stoichiometric cells of 180 atoms, with no surface and no hydrogen of their own. A learned potential cooled each from a melt, at 30 K/ps from 1,900 to 700 K, at no pressure. Most compositions were cooled more slowly, but those like this one then tend to crystallise. 5 more of this film's cells were dropped for beginning to crystallise. r²SCAN relaxed the cells to zero pressure, though a cube keeps a shear stress of about 1 GPa, and aged them: it put a vacancy (neutral, and +2) or a proton at each O, or a hydride beside each metal atom, relaxed, undid that and relaxed again, and kept any form that was over 0.04 eV lower with no O–O or metal–metal bond. A wider search can still find lower ones. A sputtered or ALD film isn't made so, and its structure may differ.", "known_errors": "At three sites in r²SCAN with a whole hole, a 3×3×3 mesh in place of the four k-points changed the cross-section by 1% on average, and moved the edge and peaks by at most 0.1 eV, though a faint peak can come or go. No larger cell was tried, and no second code has repeated a spectrum.", "lab_check": "Six measured peaks of crystalline β-Ga₂O₃, In₂O₃ and Mg(OH)₂ were compared with our nearest ones. On the scale that we had fixed beforehand, from the highest peaks of ZnO and MgO, r²SCAN's with a whole hole were 1.0 eV off on average, or 30% of the peaks' spacing, which misses our bar of 15%. That matched different peaks of MgO, so after seeing the spectra we set the scale here on ZnO alone. On it the miss is 0.5 eV (15%) with a whole hole in either functional, which is no fresh test. Half a hole does as well on the oxides, but gives no separate first peak in the hydroxide. The heights weren't checked, and we found no measured spectrum of a film like these or of a defect.", "series": "O K edges: oxygen vacancies in amorphous In₂O₃", "cell": {"name": "cell 3, site 165", "atoms_with_no_defect": "In72 O108", "side_Å": 13.46, "film's_density_g/cm³": 6.77}, "charge": "0", "metals_about_the_vacant_site_in_the_perfect_film": "In3", "atoms_within_4_Å_of_the_defect_or_described_below,_by_their_numbers_in_this_cell,_xyz_in_Å": "the vacant site: 0.00 0.00 0.00; In 43: 1.02 0.57 1.52; In 71: -1.20 2.06 -0.08; O 158: 1.94 -0.38 -1.76; O 131: -2.07 -1.93 1.23; O 146: -2.77 1.02 0.98; O 159: 0.11 2.71 1.53; O 138: 0.38 2.80 -1.32; In 57: 0.92 -2.12 -2.12; O 103: 2.62 1.65 0.52; O 150: -0.56 0.63 3.14; O 118: -2.31 1.38 -1.94; O 98: 1.90 -3.05 -0.37; In 8: -2.45 -0.47 2.69; O 135: 2.36 -0.77 2.74; O 141: 0.15 -0.86 -3.72; In 70: 3.69 0.45 -0.97; O 89: -0.90 -3.17 -2.01; In 59: -0.71 -3.34 1.88; In 18: -3.86 0.34 -0.77; In 46: 1.71 0.75 -3.49; In 67: -1.63 0.23 -3.60; In 33: 1.56 3.65 0.26", "about_this_form": ["This form is a minimum in r²SCAN, but not in HSE06. Relaxing it in HSE06 in our DFT code led to another structure, with a move of 0.7 Å and a formation energy about 0.1 eV lower. All values here, HSE06's included, are at r²SCAN's structure.", "In r²SCAN this form's highest filled level lies over the conduction edge or within 0.3 eV of it, so in a larger cell the band may take its electrons.", "The film doesn't go back once this defect is undone, so its changes include a lasting rearrangement."], "O": "atom 98", "is": "the most changed O within 4 Å", "neighbours_(and_how_many_O_each_metal_has)": "In at 2.08 Å (5 O), In at 2.09 Å (6 O), In at 2.21 Å (5 O)", "from_the_defect_Å": 3.61, "in_the_perfect_film": "In at 2.08 Å (5 O), In at 2.15 Å (5 O), In at 2.22 Å (5 O)", "moved_from_there_Å": 0.18, "initial-state_shift_in_r²SCAN_eV": -0.24, "of_which_the_change_from_the_perfect_film_eV": -0.47, "absorption_in_the_perfect_film": {"cross-section_in_Mb_at_every_0.5_eV_from_528_eV": {"r²SCAN, whole hole": "0.00 0.00 0.00 0.00 0.03 0.09 0.23 0.47 0.73 0.96 1.07 0.90 0.68 0.64 0.65 0.63 0.64 0.66 0.67 0.59 0.53 0.54 0.51 0.45 0.41 0.39 0.36 0.34 0.36 0.41 0.42 0.38 0.36 0.35 0.37 0.39 0.38 0.37 0.35 0.35 0.35", "r²SCAN, half a hole": "0.00 0.00 0.00 0.02 0.05 0.14 0.28 0.44 0.71 1.03 1.15 0.98 0.83 0.81 0.80 0.79 0.80 0.87 0.84 0.73 0.69 0.69 0.64 0.57 0.52 0.46 0.42 0.40 0.44 0.48 0.47 0.44 0.43 0.43 0.43 0.43 0.42 0.40 0.38 0.38 0.38", "LAK, whole hole": "0.00 0.00 0.00 0.01 0.03 0.10 0.25 0.49 0.74 0.95 1.04 0.86 0.68 0.64 0.63 0.59 0.60 0.65 0.65 0.56 0.50 0.52 0.50 0.44 0.40 0.38 0.36 0.35 0.37 0.41 0.41 0.37 0.35 0.35 0.36 0.37 0.36 0.35 0.35 0.35 0.36"}, "peaks_in_eV_(and_Mb)": {"r²SCAN, whole hole": "532.9 (1.07), 536.8 (0.67), 542.8 (0.42), 545.4 (0.39)", "r²SCAN, half a hole": "532.9 (1.16), 536.6 (0.88), 542.5 (0.48)", "LAK, whole hole": "532.9 (1.04), 536.7 (0.66), 542.7 (0.42)"}, "edge_eV": {"r²SCAN, whole hole": 531.05, "r²SCAN, half a hole": 530.91, "LAK, whole hole": 531.0}, "mean_energy_eV": {"r²SCAN, whole hole": 538.06, "r²SCAN, half a hole": 538.08, "LAK, whole hole": 538.03}}, "absorption_with_the_defect": {"cross-section_in_Mb_at_every_0.5_eV_from_528_eV": {"r²SCAN, whole hole": "0.00 0.00 0.00 0.01 0.04 0.11 0.21 0.37 0.66 1.00 1.09 0.87 0.69 0.56 0.46 0.48 0.54 0.62 0.65 0.62 0.59 0.57 0.55 0.57 0.60 0.60 0.53 0.45 0.40 0.39 0.36 0.32 0.32 0.33 0.36 0.37 0.36 0.35 0.36 0.34 0.35", "r²SCAN, half a hole": "0.00 0.00 0.01 0.04 0.08 0.15 0.24 0.38 0.66 1.01 1.21 1.10 0.86 0.63 0.55 0.58 0.67 0.76 0.78 0.74 0.67 0.64 0.66 0.73 0.78 0.73 0.63 0.55 0.51 0.48 0.42 0.40 0.39 0.40 0.42 0.40 0.39 0.39 0.37 0.38 0.39", "LAK, whole hole": "0.00 0.00 0.00 0.01 0.05 0.12 0.22 0.40 0.69 0.99 1.02 0.82 0.68 0.55 0.45 0.47 0.53 0.59 0.62 0.59 0.57 0.55 0.53 0.55 0.59 0.59 0.53 0.45 0.41 0.39 0.36 0.32 0.32 0.33 0.35 0.36 0.35 0.35 0.35 0.34 0.35"}, "peaks_in_eV_(and_Mb)": {"r²SCAN, whole hole": "532.8 (1.11), 536.9 (0.65), 540.2 (0.61)", "r²SCAN, half a hole": "533.0 (1.21), 536.8 (0.78), 540.0 (0.78)", "LAK, whole hole": "532.8 (1.05), 536.9 (0.62), 540.3 (0.60)"}, "edge_eV": {"r²SCAN, whole hole": 531.16, "r²SCAN, half a hole": 531.05, "LAK, whole hole": 531.11}, "mean_energy_eV": {"r²SCAN, whole hole": 538.22, "r²SCAN, half a hole": 538.24, "LAK, whole hole": 538.21}}, "change_from_the_perfect_film_eV": {"edge": {"r²SCAN, whole hole": 0.11, "r²SCAN, half a hole": 0.14, "LAK, whole hole": 0.11}, "mean energy": {"r²SCAN, whole hole": 0.15, "r²SCAN, half a hole": 0.16, "LAK, whole hole": 0.18}}, "run_times": ["r²SCAN ground state, with core levels and field gradients, in VASP, 2 runs (179 to 180 atoms): 461 to 554 s each on 16 vCPUs (AMD EPYC, Intel Xeon).", "r²SCAN single point with a core hole, and its absorption at that density, in VASP, 2 runs (179 to 180 atoms): 1,554 to 2,176 s each on 16 vCPUs (AMD EPYC, Intel Xeon).", "r²SCAN single point with half a core hole, and its absorption at that density, in VASP, 2 runs (179 to 180 atoms): 2,166 to 2,196 s each on 16 vCPUs (AMD EPYC, Intel Xeon).", "LAK single point with a core hole, and its absorption at that density, in VASP, 2 runs (179 to 180 atoms): 2,054 to 3,014 s each on 16 vCPUs (AMD EPYC, Intel Xeon).", "LAK ground state, with core levels and field gradients, in VASP, 2 runs (179 to 180 atoms): 628 to 860 s each on 16 vCPUs (Intel Xeon)."]}